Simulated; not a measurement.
{"film": "amorphous In–Ga–Zn oxide (In:Ga:Zn = 3:2:1)", "defect": "one added Cl", "series": "Added Cl atoms in amorphous In–Ga–Zn oxide (In:Ga:Zn = 3:2:1), from site to site", "method": "Plane-wave PAW DFT in our DFT code, at the one k-point (¼, ¼, ¼) and at the film's own fixed lattice. r²SCAN found the structures, with the middle of a smooth cutoff at 330 eV in the searches and then at 540 eV. HSE06, DD-PBE0 and HISS are single points at those structures, at 510 eV. DD-PBE0 has 1/ε∞ = 0.267 of exact exchange, by the film's calculated ε∞, and HISS is a double range-separated hybrid. An even number of electrons was relaxed without spin, and then tested for a lower magnetic state in r²SCAN, but not in the hybrids. \"HSE06, relaxed\" is no single point, but has each structure converged again in HSE06. At each charge DFT relaxed starting structures about the site. Where a first round of those gave a form of the wanted sort, with an even number of electrons, a learned potential proposed more. The lowest form of that sort was taken, which needn't be the lowest in the cell. Where hops were searched, it then settled, step by step, into any lower minimum that it reaches with its charge kept, either over less than 0.2 eV or, if that minimum is no hop away, by a way no higher than its lowest hop. The film wasn't annealed about it. Only the ion Cl⁻ was searched, between the film's atoms or in the place of an O that it pushes out. The first starts lay within about 3.5 Å of the chosen O, and were followed wherever they relaxed to. A formation energy has the Fermi level at the same method's conduction edge, counts Cl from ½Cl₂ at rest, and has Kumagai and Oba's correction for a charge's images. The edges are from a 2×2×2 mesh through Γ. Electrons that spread over more than a quarter of the atoms are the band's, and give no value. Atoms' charges and spins, lengths and harmonic wavenumbers are r²SCAN's, the last with all but the defect's own atoms held. A free energy adds the ideal gases, those atoms' modes and an O₂'s spin states, less the chosen O's three modes for each O of the film that those atoms include or replace, and no other change in the film's vibrations or edges. To see whether the glass itself had relaxed, each of r²SCAN's forms was undone and relaxed, which can miss a gain. A form one hop away wasn't, and may include one. It's the end of a hop that was recorded, and others may end lower. In, Ga and Zn count as bonded to O, F or N within 2.65, 2.35 and 2.5 Å, and to Cl within 0.35 more. Two anions are bonded within 2.1 Å, or 2.3 with Cl. A metal's count of O leaves out an added O₂. Its bond to O is broken or made if it passes that length by 0.15 Å on both sides. Coordinates are in Å from the middle of the defect's anions, or from the O that has most of a lone hole, as are a form's distances to the chosen site and to other forms. The film's change leaves out any atom that is added or taken out, with its bonds.", "film's_making": "The film is modelled by 8 cubic, periodic and stoichiometric cells of 174 atoms, with no surface and no hydrogen of their own. A learned potential cooled each from a melt, at 10 K/ps from 1,900 to 700 K, at no pressure. r²SCAN relaxed the cells to zero pressure, though a cube keeps a shear stress of about 1 GPa, and aged them: it put a vacancy (neutral, and +2) or a proton at each O, or a hydride beside each metal atom, relaxed, undid that and relaxed again, and kept any form that was over 0.04 eV lower with no O–O or metal–metal bond. A wider search can still find lower ones. A sputtered or ALD film isn't made so, and its structure may differ.", "known_errors": "At 30 sites of ten such defects in three compositions, r²SCAN's search was repeated with up to twice the starts and other random shakes. Of their 55 forms, 51 kept their energy within 0.05 eV. The other four differed by 0.3 to 0.5 eV (20 to 35% of r²SCAN's mean gap), two each way, so a search can miss a lower form. In cells four times as large, relaxed again in r²SCAN at the lower cutoff and with no new search, 55 formation energies moved by 0.13 eV, and 39 levels by 0.12 (root mean squares; both about 9% of that gap). Those of charged added O, of two holes and of two trapped electrons moved by up to 0.5. At the same structures, 16 r²SCAN levels differed in VASP by 0.04 eV, and 47 formation energies by 0.08 (root mean squares; 3 and 6% of that gap).", "lab_check": "No energy or level of this defect in an amorphous film was compared with a measurement, so those and their trends with composition are unchecked. In crystals, the enthalpies of making ZnCl₂, GaCl₃ and InCl₃ from their metals' oxides and Cl₂, with O₂ given off, were compared with measured ones, at 298 K and with r²SCAN's harmonic modes. HSE06's were 0.06 eV off for each Cl (a root mean square; 25% of these small enthalpies), within our bar of 0.2 eV, r²SCAN's 28%, DD-PBE0's 24% and HISS's 9%. HSE06's changes between metals were off by 12% of the measured changes, within our bar of 50%. None has dispersion, which would lower these open crystals, so errors may cancel there. HSE06's gap of amorphous InGaZnO₄ is 21% under measured ones, and DD-PBE0's and HISS's are 8 to 9% over.", "cell": {"atoms": "In36 Ga24 Zn12 O102", "side_Å": 13.03, "film's_density_g/cm³": 6.15}, "site": "cell 4, site 122, an O that was chosen at random, apart from its cell's others", "cell's_gap_eV": {"r²SCAN": 1.33, "HSE06": 2.38, "DD-PBE0": 3.24, "HISS": 3.36, "HSE06, relaxed": 2.49}, "calculated_static_permittivity_in_the_correction": 14.0, "charges": [{"charge": "−1", "starting_structures": "54", "it_is": "a chloride ion", "its_anions": [{"atom": "Cl", "its_metals_(and_how_many_O_each_has)": "Ga at 2.33 Å (5 O), In at 2.79 Å (5 O)", "Bader_charge_e": -0.68}], "from_the_chosen_site_Å": 5.1, "film's_change": {"furthest_move": "In by 0.92 Å", "move_over_0.5_Å": "1 In and 1 O", "bonds_broken": "2 In–O", "bonds_made": "1 In–O"}, "atoms_within_3.5_Å_xyz": "Cl 0.00 0.00 0.00; Ga 1.31 1.67 0.97; In 2.19 -0.61 -1.61; Ga -2.59 0.76 -0.81; O 2.81 0.67 -0.04; O -2.45 1.24 0.94; O -0.45 -2.94 0.31; O -2.67 -1.06 -0.95; O 1.78 0.42 2.44; O -1.55 1.86 -1.92; In -1.12 -2.46 -1.61; O 0.72 -1.73 -2.56; O 0.91 3.10 -0.23; O 2.56 -2.11 -0.04; O -0.18 2.34 2.36; In -0.95 -2.45 2.28; Zn -0.04 1.47 -3.15; O 1.82 1.32 -2.68", "its_own_atoms'_wavenumbers_cm⁻¹": [275, 209, 137], "formation_energy_eV": {"r²SCAN": -1.13, "HSE06": -1.08, "DD-PBE0": -1.5, "HISS": -1.76, "HSE06, relaxed": -1.14}, "of_which_the_images'_correction_in_r²SCAN_eV": 0.09, "to_add_for_a_free_energy_eV": {"against": "1 bar of Cl₂", "100 °C": 0.35}}], "note_on_the_runs": "A run of rough relaxations has up to four, with the time of all and the steps of the longest.", "run_times": ["rough r²SCAN relaxations of a search, in our DFT code, 16 runs (174 to 175 atoms): 126 to 2,983 s each on 4 vCPUs (AMD EPYC, Intel Xeon).", "relaxations with a learned potential, and not DFT (175 atoms): 9 s on one shared H100.", "r²SCAN relaxation and single point, in our DFT code, 2 runs (174 to 175 atoms): 273 to 497 s each on 8 vCPUs (AMD EPYC, Intel Xeon).", "single points in HSE06, DD-PBE0, HISS, with the search for lower states, in our DFT code (175 atoms): 47 s on one H100.", "HSE06 relaxation and single point, in our DFT code (175 atoms): 26 s on one H100.", "r²SCAN force constants by finite differences, in our DFT code, 2 runs (174 to 175 atoms): 389 to 409 s each on 8 vCPUs (AMD EPYC, Intel Xeon).", "the molecule Cl₂ in each method, with its modes, in our DFT code (2 atoms): 168 s on 8 vCPUs (AMD EPYC).", "rough r²SCAN relaxations of a search, in our DFT code (174 atoms): 7 s on one H200.", "r²SCAN relaxation and single point, in our DFT code (174 atoms): 12 s on one H200.", "single points in HSE06, DD-PBE0, HISS, with the search for lower states, in our DFT code (174 atoms): 38 s on one H200.", "HSE06 relaxation and single point, in our DFT code (174 atoms): 21 s on one H200.", "single points in r²SCAN, HSE06, DD-PBE0, HISS, with the search for lower states, in our DFT code (174 atoms): 120 s on one H200.", "single points in HSE06, with the search for lower states, in our DFT code (174 atoms): 36 s on one H200."]}